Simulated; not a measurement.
{"formula": "KCaP3O9", "space_group": "P-6c2", "property": "barrier to an ion's migration", "of": {"ion": "K", "charge": 1, "mechanism": "vacancy", "path": "the easiest"}, "method": {"name": "r²SCAN in a supercell, on paths from nudged elastic bands in the learned potential PET-MAD", "program": "The DFT code, with UPET 0.3.1 and ASE 3.30 for the paths", "known_error": ""}, "notes": ["The barrier is the least energy, above the lowest form of one isolated vacancy, at which the hops that were found join into an endless path. The energy to make the vacancy, its binding to other defects, and zero-point motion are left out.", "The supercell has 84 atoms and repeats every 10.4 Å, with the crystal's lattice held. The vacancy is made by removing K⁺, against a uniform background charge, so no polaron goes with it.", "The potential's own figures and the size corrections come from structures that the learned potential PET-MAD relaxed and DFT didn't. The potential was trained on r²SCAN, and has no notion of charge.", "Each energy has its own size correction, for the strain between the defect and its periodic copies, which the potential finds in a cell of 252 atoms. By a sum over point charges, the charge's interaction with its copies makes the barrier too high by about 0.6 eV divided by the static permittivity, which wasn't calculated.", "The search follows a limited number of forms and hops, and can miss a lower path.", "Fixed settings of the search for hops, unless a run says otherwise: BFGS relaxes the defect's forms to 0.015 eV/Å or for 150 steps, whichever comes first. Each hop is first relaxed halfway along, in up to 5 of the roomiest ways past the atoms in between. Only hops that may bear on a barrier, and a few more, get a band, by one of those ways. Another way gets one only if its middle lies below that band's top, so a lower way can be missed. A band starts with 5 to 9 images between its ends, and has springs of 1 eV/Å² and the improved tangent. FIRE moves it to 0.3 eV/Å or for 25 steps, and then, with its top image climbing and looser limits for the others, to 0.04 eV/Å or for 80 steps. A band that passes a resting place is split there. A top image that hasn't settled is then moved on its own, by BFGS. A hop is given up if its ends relax to other places, if over 0.12 eV/Å is left on its top image, or if an atom jumps over 2.2 Å between images. In a larger cell BFGS relaxes each form and saddle to 0.01 eV/Å or for 110 steps, with a saddle kept from moving along its unstable mode, or along its band if none is found. It counts as lost there if its fastest atom's distance to one of its 4 nearest neighbours changes by over 0.3 Å. Any band still running 120 minutes into the search is stopped, and so is any relaxation at 180 minutes.", "Fixed settings of the denser bands in PET-MAD: up to 12 hops that still have no saddle, and may decide the easiest path or the barrier that was asked for, get such bands from two starts, and keep the lower. Those have 7 to 35 images between their ends, whatever number the run has set, and springs of 5 eV/Å². FIRE moves them whole for up to 250 steps, and only then do their top images climb, by BFGS. They are given up 220 minutes into the search, and in this potential the search's other two limits on time are 180 minutes longer than usual.", "Fixed settings of DFT's correction of a hop: it takes up to 10 quasi-Newton steps, which start from the potential's force constants and move no atom over 0.2 Å. They end once the next is predicted to change the energy by under 0.02 eV, or 0.06 after the last that is allowed, and that change is added. A saddle whose first forces reach 0.15 eV/Å (rms) is also tested by a step off it, if any step is left.", "The remaining notes are on the crystal's structure and ground state.", "The gap in r²SCAN is typically 20 to 30% too narrow, by our tests."], "structure": {"cell": {"a": 6.813, "c": 10.429}, "sites": [["K", "2a", 0, 0, 0], ["Ca", "2c", "1/3", "2/3", 0], ["P", "6k", 0.4352, 0.0641, 0.25], ["O", "6k", 0.4402, 0.3016, 0.25], ["O", "12l", 0.0541, 0.3845, 0.1275]], "relaxed_in": "r²SCAN", "starting_structure": "a measured one from the Crystallography Open Database"}, "values": {"barrier_eV": 0.9, "path_crosses_the_crystal": "along c", "hops_calculated_in_DFT": [{"between": "two K sites", "length_Å": 5.21, "direction": "along c", "saddle_above_the_lowest_form_eV": 0.9}], "neighbours_of_the_moving_ion": {"at_the_limiting_saddle": "9 O at 2.75 to 3.06 Å and 3 P at 2.99 Å", "nearest_other_atom_there": "P at 4.14 Å", "nearest_O_there_had_they_not_moved": "2.66 to 2.89 Å", "nearest_O_when_it_is_on_its_lattice_site": "6 at 2.79 Å"}, "size_correction_in_the_barrier_eV": -0.21, "by_the_learned_potential_alone": {"barrier_eV": 0.98, "energies_along_the_limiting_hop_without_size_correction_eV": [0.01, 0.2, 0.91, 1.19, 1.13, 0.93, 0.62, 0.38, 0.26, 0.11, 0.0], "limiting_hop_bows_by_Å": 0.0}}, "ground_state": {"method": "r²SCAN", "program": "dft", "energy_above_hull_meV_per_atom": 1, "magnetic_order": "none"}, "notes_on_the_results": {"notes": ["On the potential's vacancy and saddle, r²SCAN found forces of 0.07 eV/Å (rms). Relaxing them in r²SCAN moved atoms by up to 0.06 Å. That took 1 step for the vacancy and 1 step for the saddle.", "Of 2 candidate hops, the potential has a finished band for each. With no correction for the cell's size, it has the limiting hop's top at 1.19 eV. The lowest hop that this calculation left to the potential is one of 6.81 Å along a, with its top at 1.42 eV.", "Joining hops into one network in all three directions takes 1.16 eV, by a calculation that rests partly on structures which only the potential relaxed.", "In the supercell the potential has 1.19 eV for the saddle that limits its own easiest path, and on the same structures, with no atom moved, a second potential, PET-OMat, has 1.10 eV."]}, "run_times": {"this_property": ["The learned potential PET-MAD, relaxations and nudged elastic bands for a vacancy's hops, then single points of the smaller cell in PET-OMat (83 atoms, at least 2 paths, minima and saddles relaxed again with 251 atoms): 27 min on 16 vCPUs (AMD EPYC).", "The learned potential PET-MAD, finite-difference Hessian to precondition DFT's steps, 2 runs (83 atoms): 76 to 79 s each on 4 vCPUs (Intel Xeon).", "r²SCAN single point, 4 runs (83 atoms, 1 k-point, charged cell): 13 to 21 s each on 4 vCPUs (AMD EPYC), summing to 68 s.", "Together these used 7.4 vCPU-hours."]}}